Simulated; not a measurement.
{"formula": "BaSrTi2O6", "space_group": "I4mm", "property": "refractive index and optical absorption", "method": {"name": "r²SCAN by independent particles, moved to HSE06's gap, without excitons, local fields, phonons or spin–orbit coupling", "program": "dft", "known_error": "In our tests on 54 crystals with direct gaps over 1.2 eV, it missed the refractive index measured below the gap by 3% on average, while Abbe numbers were about a quarter too high, and absorption near the edge was often only half the measured."}, "notes": ["The onsets share the error of HSE06's gap. In our tests on 25 oxides of early transition metals to which it gave 2 to 4 eV, HSE06 missed the measured gap, mostly an edge of absorption, by 0.4 eV on average, and was usually too wide.", "The remaining notes are on the crystal's structure and ground state.", "The gap in r²SCAN is typically 20 to 30% too narrow, by our tests."], "structure": {"cell": {"a": 5.574, "c": 8.021}, "sites": [["Ba", "2a", 0, 0, 0], ["Sr", "2a", 0, 0, 0.4944], ["Ti", "4b", 0, 0.5, 0.2428], ["O", "4b", 0, 0.5, 0.0125], ["O", "8c", 0.2489, 0.2489, 0.2593]], "relaxed_in": "r²SCAN", "starting_structure": "an ordered model of a disordered alloy, made by putting other elements into a structure from the Materials Project or the Crystallography Open Database and relaxing it with the learned potential PET-OMat"}, "values": {"refractive_index_at_long_wavelengths": 2.22, "electronic_permittivity": 4.95, "refractive_index_at_589_nm": 2.31, "refractive_index_at_589_nm_by_polarisation": {"across c": 2.32, "along c": 2.27}, "birefringence_at_long_wavelengths": 0.035, "birefringence_at_589_nm": 0.051, "abbe_number": 20, "onset_of_direct_absorption_at_1_per_μm_eV": 3.79, "onset_above_band_gap_eV": 0.45, "onset_of_direct_absorption_at_10_per_μm_eV": 4.16, "direct_absorption_at_589_nm_per_μm": 0, "efficiency_of_an_ideal_solar_cell_0.5_μm_thick_by_direct_absorption_percent": 0.3}, "measured": ["Measured on Ba0.5Sr0.5TiO3 (alloy, Pm-3m): electronic permittivity 5.48 (298 K, square of refractive index, film deposited at 50% OMR, refractive index squared).", "Measured on Ba0.5Sr0.5TiO3 (alloy, Pm-3m): electronic permittivity 5.43 (298 K, square of refractive index, film deposited at 25% OMR, refractive index squared).", "Measured on Ba0.5Sr0.5TiO3 (alloy, Pm-3m): electronic permittivity 5.72 (298 K, square of refractive index, film deposited at 40% OMR, refractive index squared).", "Measured on Ba0.5Sr0.5TiO3 (alloy, Pm-3m): refractive index 2.45 (film, at 470 nm, 298 K).", "Measured on Ba0.5Sr0.5TiO3 (alloy, Pm-3m): refractive index 1.97 (film, at 800 nm).", "Measured on Ba0.5Sr0.5TiO3 (alloy, Pm-3m): refractive index 2.37 (film, at 600 nm, 298 K).", "Measured on Ba0.5Sr0.5TiO3 (alloy, perovskite, Pm-3m): refractive index 2.19 (film, at 850 nm, average over 800-900 nm, Swanepoel envelope)."], "ground_state": {"method": "r²SCAN", "program": "dft", "energy_above_hull_meV_per_atom": 10, "magnetic_order": "none"}, "notes_on_the_results": {"notes": ["Every transition is moved up by 1.08 eV, which makes the least direct gap 3.34 eV, as in HSE06. That is also its band gap.", "The transition across r²SCAN's least direct gap, at Γ, is forbidden or nearly so: its Kane energy 2|p|²/m is under 0.01 eV. The first transition at that point whose mean Kane energy is 1 eV or more lies 0.45 eV higher.", "Direct absorption that is under 1 per μm, but can still matter in a thick piece, begins at the least direct gap of 3.34 eV.", "Some polarisation reaches 1 per μm at 3.78 eV, and at 4.11 eV all of them do, a spread of 0.33 eV. By axis, it is first reached at 3.78 eV across c and 4.11 eV along c.", "Up to 10 eV, the mean ε₂, smoothed, has a peak of 9.2 at 5.8 eV."]}, "run_times": {"this_property": ["HSE06 single point with band energies (10 atoms, 75 k-points, bands at 3 k-points): 19 s on 16 vCPUs (AMD EPYC).", "r²SCAN single point with independent-particle optics, 2 runs (10 atoms, 5×5×5 k-mesh): 10 s (1 k-point for the optics, 35 empty bands) and 79 s (49 empty bands) on 4 vCPUs (AMD EPYC).", "Together these used 11 vCPU-minutes."]}}